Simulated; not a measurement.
{"formula": "YVO4", "space_group": "I4_1/amd", "property": "the electronic and static permittivities, Born charges and optical vibrations at Γ", "method": {"name": "the dielectric response, starting from the crystal as relaxed in revPBE+D3", "program": "our DFT code", "run_in": "revPBE+D3", "as_run": ["Our DFT code calculated the response to a field and the vibrations at Γ by perturbation theory in revPBE+D3, for the relaxed crystal."], "by_quantity": ["birefringence: revPBE+D3, of the electrons alone, at long wavelengths; in size", "refractive index: revPBE+D3, of the electrons alone, at long wavelengths"], "in_general": "Perturbation theory gives the electronic permittivity and, except in most magnets, the Born charges. Where it can't take the ground state's functional, another stands in. Harmonic vibrations give the ions' part. Against measurements, r²SCAN's electronic permittivity was typically 5% off (HSE06's 2%), at worst 31% high or 66% low, and the top frequency 3%. Across 120 crystals, r²SCAN's static permittivity was typically 4% off below 20, and 21% above. Our DFT code gives the electrons' response and force constants. A repeat uses VASP. Our own scripts take slopes where runs give only forces or Berry phases, impose symmetry and sum rules, find the modes, and apply Gonze and Lee's formulas."}, "notes": ["Our DFT code calculated the response to a field and the vibrations at Γ by perturbation theory in revPBE+D3, for the relaxed crystal."], "values": {"electronic_permittivity": 4.22, "static_permittivity": 12.2, "refractive_index": 2.054, "birefringence": 0.2, "lowest_optical_vibration_at_Γ_in_cm⁻¹": 76, "highest_vibration_at_Γ_without_the_longitudinal_shift_in_cm⁻¹": 892, "highest_vibration_at_Γ_with_the_longitudinal_shift_in_cm⁻¹": 940}, "structure": {"origin_choice": 2, "cell": {"a": 7.137, "c": 6.304}, "sites": [["Y", "4a", 0, 0.75, 0.125], ["V", "4b", 0, 0.25, 0.375], ["O", "16h", 0, 0.0647, 0.2016]], "relaxed_in": "revPBE+D3", "starting_structure": "a measured one from the Crystallography Open Database"}, "notes_on_the_results": {"notes": ["Electronic permittivity ε∞, with the ions held: 3.94 in the plane of a and b and 4.78 along c, with a mean of 4.22. Well below the gap and above the vibrations, the mean gives a refractive index of 2.054, and the birefringence is 0.200, with the higher index for a field along c.", "Born charges in e, as means over directions: Y +4.45, V +3.75 (principal values +3.32, +3.32 and +4.61), O −2.05 (principal values −3.92, −1.46 and −0.78).", "Static permittivity, with the ions free and the cell held: 10.0 in the plane of a and b and 16.5 along c, with a mean of 12.2. Of the 7.99 that the ions add to the mean, 3.38 comes from the vibration at 217 cm⁻¹ (kinetic energy 52% Y and 43% O), 1.97 from that at 190 cm⁻¹ (42% O, 36% Y and 22% V) and 1.10 from that at 248 cm⁻¹ (81% O and 19% Y). The polar vibrations' mean frequency, weighted by what each adds and taken over inverse squares, is 233 cm⁻¹.", "Optical vibrations at Γ, without the longitudinal shift, run from 76 to 892 cm⁻¹, and number 33. The lowest one's kinetic energy is 100% O, and the highest one's 100% O. With the field that a long polar wave brings, the highest frequency in any direction is 940 cm⁻¹, and that vibration's kinetic energy is 67% O and 33% V."]}, "run_times": {"this_calculation": ["Our DFT code, revPBE+D3 DFPT Γ-point phonons, permittivity and Born charges with their ground state (12 atoms, 5×5×5 k-mesh, 6×6×6 k-mesh for the field's response in a reduced basis): 62 s on 16 vCPUs (Intel Xeon)."]}}